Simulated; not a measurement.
{"formula": "Y2MgSe3", "space_group": "I4/mmm", "property": "plasma frequency and Fermi velocity", "method": {"name": "r²SCAN", "program": "The DFT code and BoltzTraP2 26.3.1", "known_error": "In our tests on 28 metals, its plasma frequencies missed the measured ones by 13% in the median and were mostly too high, most of all in the magnets Fe and FeSn, at 1.7 and 2.6 times the measured."}, "notes": ["BoltzTraP2 interpolated the bands from 351 irreducible k-points. The sums over the Fermi surface are at 300 K, without spin–orbit coupling. The plasma frequency is Drude's, unscreened. All electrons are taken to have one mean free path λ, which isn't calculated. Correlations that make electrons heavier are left out."], "values": {"plasma_frequency_eV": 3.71, "rms_fermi_velocity_1e5_m_per_s": 6.6, "resistivity_times_mean_free_path_1e-16_ohm_m2": 24.6, "lowest_plasma_frequency_eV": 0.85, "highest_plasma_frequency_eV": 4.5, "resistivity_times_mean_free_path_along_best_axis_1e-16_ohm_m2": 16.8, "resistivity_times_mean_free_path_along_worst_axis_1e-16_ohm_m2": 361}, "structure": {"cell": {"a": 3.992, "c": 17.302}, "sites": [["Y", "4e", 0, 0, 0.3243], ["Mg", "2a", 0, 0, 0], ["Se", "2b", 0, 0, 0.5], ["Se", "4e", 0, 0, 0.1558]], "relaxed_in": "r²SCAN", "starting_structure": "a calculated one from the Alexandria database"}, "ground_state": {"method": "r²SCAN", "program": "dft", "energy_above_hull_meV_per_atom": 68, "magnetic_order": "none"}, "notes_on_the_results": {"notes": ["The plasma frequency is 4.50 eV in the ab plane and 0.85 along c, with a root mean square of 3.71. On their own k-mesh, these sums have 0.28 states per eV and atom at the Fermi level.", "The resistivity times λ is 16.8 × 10⁻¹⁶ Ω m² in the ab plane and 361 along c, with a harmonic mean of 24.6."]}, "run_times": {"this_property": ["r²SCAN single point with band energies, 2 runs (6 atoms, 400 k-points): 14 s (bands at 60 k-points) and 15 s (bands at 157 k-points) on 4 vCPUs (AMD EPYC).", "r²SCAN single point with band energies, 3 runs (6 atoms, 400 k-points): from 8 s (bands at 320 k-points) to 9 s (bands at 351 k-points) on 16 vCPUs (AMD EPYC), summing to 25 s.", "BoltzTraP2, band interpolation and Boltzmann transport, 3 runs (6 atoms, 3 bands): from 5 s (60 irreducible k-points) to 5 s (351 irreducible k-points) on 4 vCPUs (AMD EPYC), summing to 15 s.", "Together these used 9.6 vCPU-minutes."]}}